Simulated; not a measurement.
{"step": "Ta(NH2)(HF)F3* → Ta(NH2)F3* + HF*", "face": "ε-TaN(10-11)", "about": "Part of a network of reactions for the thermal atomic layer deposition of TaN on itself. The slab was cut from the crystal at rev-vdW-DF2's lattice (a = 5.210, c = 2.913 Å), and is 9.2 Å thick, with its lowest 58% of atoms held and N outermost. In rev-vdW-DF2 it had the lowest surface energy of 12 endings with the film's own formula, of 4 low-index faces that aren't polar, each in its smallest cell. In rev-vdW-DF2's tests of this slab with Cl, CO and an adatom, a finer k-mesh than the energies' moved an energy of adsorption by up to 0.02 eV (0.7%), a wider cell (where the site was the same) by 0.006 eV (0.3%), and more held layers by 0.03 eV (1.1%), where the percentages are of those energies' mean size. Vibrations are taken on a rigid slab, so by the reduced mass the stretch of a bond to one of its N, other than H's, can be a quarter or more too low. The film is taken to be this form of the crystal, though it may grow in another, or be amorphous.", "method": "Plane-wave PAW DFT in our DFT code. rev-vdW-DF2 made the structures and vibrations, from starts that learned potentials proposed, and r²SCAN+rVV10, optB88-vdW and RPBE are single points on those structures. optB88-vdW is close kin to rev-vdW-DF2, so their agreement shows little, and RPBE has no dispersion, so it binds large fragments too weakly. A star marks what is adsorbed. Each fragment is alone in its cell on a clean face, where a film that grows is crowded and rough. Energies are electronic, with no zero-point energy unless they say so. The slab is Ta48N48, with its lowest 56 atoms held, in a cell of 1.12 nm² by 27.5 Å, with a dipole correction. Its k-mesh is 2×2 shifted for structures and 3×3 shifted for energies, which are extrapolated from a Gaussian smearing of 0.2 eV. Each energy had a search for lower electronic states. rev-vdW-DF2's also tested for a magnet, and the other methods have spin only where it found one. Wavenumbers are with the slab held still, so by the reduced mass the stretch of a bond to one of its atoms is too low, by up to about half where that atom is much the lighter. Reactants and products are each at their lowest found, and apart, from runs that aren't among those timed here. Atoms count as bonded within 1.22 times the sum of their covalent radii plus 0.1 Å, and hollows of different stacking aren't told apart.", "search": "The learned potential PET-MAD began 18 scans and 40 guesses with the bonds half made, and refined the lowest, which it also tried at 24 other places. Another learned potential climbed from 32 copies of the lowest tops. DFT tried 4 of the lowest paths, and a lower one may exist. Moves between sites and conformers are taken to be faster than the step. One calculator jumped between all these structures, which is the likely cause of any warning on its trajectory's energy.", "known_errors": ["Against 15 barriers of small molecules on Ru, Rh, Ir and NiAl, derived from measurements (three are those of functionals that match molecular beams, one of them RPBE), the mean absolute error was 0.41 eV (46% of the mean size) in rev-vdW-DF2, 0.50 (55%) in r²SCAN+rVV10, 0.35 (39%) in optB88-vdW and 0.16 (18%) in RPBE. On average rev-vdW-DF2 put the 7 from the gas 0.56 eV (77%) too low, the 5 splittings on the surface 0.29 eV (31%) too low and the 3 recombinations 0.28 eV (22%) too high. In rev-vdW-DF2, 29 differences between them of over 0.2 eV (0.87 on average) were 58% off, and 86% had the right sign. So rev-vdW-DF2 missed our pass mark (0.2 eV and 25%, with differences under 50% off and 85% right in sign). RPBE met it. Trends between faces are barely tested. No measured case had a halogen, a precursor or a large ligand, or was on Mo or a silicide.", "In all 26 whole reactions that were checked against tabulated enthalpies (of metal halides, carbonyls and RuO₄), all four methods put the way from the gaseous precursor to the film too far uphill, by a mean 1.6 to 1.9 eV a molecule (47% to 57% of the mean size). Their spread doesn't show this error, and how it's shared among the steps is unknown.", "A random 162 steps were searched again on PET-MAD alone, about three times as hard and from another seed. In rev-vdW-DF2 its top was over 0.1 eV lower (about 14% of a typical barrier) in 24, and that much higher in 11. Only 10 of the lower ones were converged saddles that lead to the products, and those were at most 0.5 eV lower.", "As a test of the program alone, VASP made r²SCAN+rVV10 single points on the same structures for 1099 steps of smaller fragments without spin. Its barriers differed from our DFT code's by a mean 0.004 eV (0.6% of their mean size), and by at most 0.03."], "outcome": "The top is a saddle that was converged on DFT's forces, with a negative curvature along its mode. DFT relaxations from its two sides gave the structures before and after it. Those could stop at 0.05 eV/Å, so either may be a shelf and no true minimum.", "top_above_the_reactants_eV": {"rev-vdW-DF2": 0.11, "r²SCAN+rVV10": 0.2, "optB88-vdW": 0.12, "RPBE": -0.02, "range": "0.22 eV, 196% of their mean size (0.09 eV without RPBE)"}, "rates": {"about": "By transition-state theory, at kT/h over the highest in free energy of the top and the two sides, with no tunnelling, diffusion or count of equivalent paths. Where two fragments meet, a constant is per site, and is to be multiplied by both coverages. The adsorbate's atoms vibrate harmonically on a rigid slab, with imaginary modes and those under 50 cm⁻¹ raised to that, which understates the entropy of what is loosely bound.", "°C": [200, 300, 400], "forward": {"rev-vdW-DF2_zero_point_change_to_the_top_eV": -0.01, "rev-vdW-DF2_prefactor_over_the_top_at_300_°C_per_s": "6.7e+12", "log10_rate_constant_per_s": {"rev-vdW-DF2": [11.7, 11.9, 12.1], "r²SCAN+rVV10": [10.8, 11.1, 11.4], "optB88-vdW": [11.6, 11.8, 12.0], "RPBE": [13.0, 13.1, 13.0], "range": [2.2, 2.0, 1.6], "range_without_RPBE": [0.9, 0.8, 0.7]}}}, "in_rev-vdW-DF2": {"apart": {"Ta(NH2)(HF)F3*": "Ta to 1 N and 4 Ta; F to 1 Ta (×2); N to 1 Ta", "Ta(NH2)F3*": "Ta to 1 N and 4 Ta; F to 1 Ta (×2); N to 1 Ta"}, "along_the_path": {"before": {"eV_against_the_top_on_the_structures_mesh": -0.11, "parting_Ta1–F2_Å": 2.51, "bonded": "Ta to 1 N and 4 Ta; F to 1 Ta (×2); N to 1 Ta"}, "top": {"eV_against_the_top_on_the_structures_mesh": 0.0, "parting_Ta1–F2_Å": 3.5, "bonded": "Ta to 1 N and 4 Ta; F to 1 Ta (×2); N to 1 Ta"}, "after": {"eV_against_the_top_on_the_structures_mesh": -0.06, "parting_Ta1–F2_Å": 4.1, "bonded": "Ta to 1 N and 4 Ta; F to 1 Ta (×2); N to 1 Ta"}}, "at_the_top": {"bonds_to_the_slab_Å": {"Ta1–N(s)": [2.12], "Ta1–Ta(s)": [2.76, 3.04, 3.41, 3.42], "F5–Ta(s)": [2.24], "F6–Ta(s)": [2.1], "N7–Ta(s)": [2.19]}, "own_bonds_Å": {"F2–H3": 0.94, "Ta1–F4": 1.89, "Ta1–F5": 2.08, "Ta1–F6": 2.14, "Ta1–N7": 2.14, "N7–H8": 1.02, "N7–H9": 1.03}, "bader_charge_e": -0.65, "bader_charges_e": {"Ta1": 2.0, "F2": -0.73, "H3": 0.71, "F4": -0.65, "F5": -0.75, "F6": -0.73, "N7": -1.26, "H8": 0.39, "H9": 0.38}, "work_function_eV": {"clean": 4.28, "with_it": 4.67}, "d_band_centre_of_the_bonded_atoms_when_clean_eV": 0.9, "largest_move_of_a_slab_atom_Å": 0.18, "wavenumbers_cm-1": "28i 32 72 89 106 117 140 169 176 227 266 284 340 384 397 412 472 503 529 623 632 708 824 1499 3346 3439 3719", "structure_Å": "Ta1 0.00 0.00 1.34; F2 -2.37 -0.06 3.92; H3 -2.63 0.21 3.06; F4 1.49 0.42 2.42; F5 -2.07 0.19 1.34; F6 -0.53 2.07 1.46; N7 -0.75 -1.99 1.63; H8 -1.67 -2.07 2.07; H9 -0.09 -2.61 2.12; Ta(s) 0.80 0.28 -1.28; Ta(s) -2.63 0.23 -0.82; Ta(s) -0.47 -2.36 -0.51; Ta(s) -0.39 2.86 -0.48; N(s) 1.22 -1.25 0.15"}}, "notes": ["HF* has no energy, as it relaxed to F* + H*."], "doubts": ["Some of these results are doubtful; see the notes after them."], "notes_on_the_results": {"doubts": ["No minimum was found for HF on this face, so the barrier leaves out the products. With HF as a gas they lie 0.36 eV above the reactants in rev-vdW-DF2, and 0.25 eV above this top, so freeing it takes at least that much more."]}, "run_times": ["a search for a fragment's poses with the learned potential PET-MAD (105 atoms): 1,279 s on 16 vCPUs (Intel Xeon).", "a search for a step's saddles with the learned potential PET-MAD (105 atoms): 2,106 s on 16 vCPUs (Intel Xeon).", "rev-vdW-DF2 search for a saddle and its ends in our DFT code, with the learned potential PET-MAD choosing the steps, 2 runs (105 atoms): 908 to 1,152 s each on 16 vCPUs (AMD EPYC).", "rev-vdW-DF2 relaxation of a slab in our DFT code (96 atoms): 72 s on 16 vCPUs (AMD EPYC).", "rev-vdW-DF2 single point on a slab in our DFT code, with a search for lower electronic states, 3 runs (96 to 105 atoms): 88 to 2,532 s each on 16 vCPUs (AMD EPYC, Intel Xeon).", "r²SCAN+rVV10 single point on a slab in our DFT code, with a search for lower electronic states, 2 runs (96 to 105 atoms): 280 to 473 s each on 16 vCPUs (AMD EPYC, Intel Xeon).", "optB88-vdW single point on a slab in our DFT code, with a search for lower electronic states, 2 runs (96 to 105 atoms): 127 to 145 s each on 16 vCPUs (Intel Xeon).", "RPBE single point on a slab in our DFT code, with a search for lower electronic states, 2 runs (96 to 105 atoms): 76 to 103 s each on 16 vCPUs (AMD EPYC, Intel Xeon).", "searches for saddles and their ends with a learned potential, and not DFT (105 atoms): 50 s on one shared H100.", "rev-vdW-DF2 force constants of an adsorbate by finite differences in our DFT code, 2 runs (105 atoms): 732 to 1,491 s each on 16 vCPUs (AMD EPYC, Intel Xeon)."]}